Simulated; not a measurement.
{"formula": "TiN", "space_group": "Fm-3m", "property": "the optical frequencies, with the atoms that move in each", "method": {"name": "lattice dynamics at Γ, starting from the crystal as relaxed in r²SCAN+rVV10", "program": "our DFT code", "run_in": "r²SCAN+rVV10", "as_run": ["Our DFT code calculated the vibrations at Γ from displacements in r²SCAN+rVV10, for the relaxed crystal."], "in_general": "The harmonic frequencies at the zone centre of the primitive cell are calculated in the ground state's own method and magnetic order, for a metal or an insulator. They leave out the longitudinal shift, anharmonicity and the rest of the zone, so they can't show that a crystal is stable. Against 15 or more crystals' measurements, r²SCAN's and HSE06's highest frequency was typically 2 or 3% off, more if soft. Our DFT code gives the force constants, or VASP the forces on displaced atoms, from which our own scripts take them. The scripts impose the crystal's symmetry and the acoustic sum rule, and find the modes."}, "notes": ["Our DFT code calculated the vibrations at Γ from displacements in r²SCAN+rVV10, for the relaxed crystal."], "structure": {"cell": {"a": 4.225}, "sites": [["Ti", "4a", 0, 0, 0], ["N", "4b", 0.5, 0.5, 0.5]], "relaxed_in": "r²SCAN+rVV10", "starting_structure": "a measured one from the Crystallography Open Database"}, "values": {"lowest_optical_vibration_at_Γ_in_cm⁻¹": 531, "highest_vibration_at_Γ_without_the_longitudinal_shift_in_cm⁻¹": 531}, "notes_on_the_results": {"notes": ["Optical vibrations at Γ in cm⁻¹: 531 (×3). Its kinetic energy is 77% N and 23% Ti.", "Each element's frequency in cm⁻¹, if one of its atoms moved in every primitive cell, all in step, with the other atoms held, as a root mean square over sites and directions: Ti 253 and N 467. That leaves out the forces between an atom and its own copies, the nearest 3.0 Å away, so an atom that moved alone could be far faster. The root mean square of all the frequencies at Γ, with the three acoustic ones as zero, is 376 cm⁻¹."]}, "run_times": {"this_calculation": ["Our DFT code, r²SCAN+rVV10 finite-difference Γ-point phonons with their ground state (2 atoms, 22×22×22 k-mesh): 7 s on 16 vCPUs (Intel Xeon)."]}}